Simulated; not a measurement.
{"material": "amorphous SiO₂/largely crystalline HfO₂ with an oxide layer of 75% Y and 25% Ti", "family": "dipole layers between amorphous silica and largely crystalline hafnia", "design": {"dopant": "Ti", "codopant": "Y", "share": 75}, "added_cations_1e14_per_cm2": {"Ti": 1.81, "Y": 5.44}, "method": "Learned potentials made this structure. NEP89 quenched the two films, and PET-MAD relaxed them, and then, with every mass set to 25 u, melted the middle of the stack at 5000 K, held it at 3200 K for 4.5 ps, cooled it to 1400 K in 9 ps and then to 100 K, and relaxed it. r²SCAN at 500 eV (PAW, Γ point, dipole correction) then relaxed it for up to 12 steps, towards 0.12 eV/Å. Atoms tagged 0 stayed where the potentials put them, and those tagged 2 moved as one body. The undoped stacks' and crystalline oxides' values were calculated beforehand in the DFT code, with the same PAW files. A threshold shift is the vacuum step of a blank, which is the same stack with a layer of HfO₂, less this stack's.", "check_against_measurements": "This method missed its check: for six elements, differences between mean shifts were 0.32 V off, where 0.25 was allowed and predicting no change gives 0.44. That supports a large change's direction, and not its size. The other quantities are unchecked. Measured with Ti alone, in other stacks: about +0.25 V for 1 nm of its oxide (Maeng et al., Applied Physics Letters 96, 082905, 2010). Measured with Y alone, in other stacks: −0.14 V for 0.1 nm of its oxide, and −0.22 V for 0.7 nm (Zheng et al., IEEE Transactions on Electron Devices, 2022).", "limits": "There is no silicon channel, gate metal or fixed charge, and the layer was put at the interface by hand. The potentials have no explicit long-range electrostatics. PET-MAD's energies favour large dipoles more than r²SCAN's do, so it probably exaggerates differences between layers. The slab's free faces can set its gap. The melt's height is fixed by an assumed volume for each oxide, which the added thickness mostly repeats.", "note": "This is one small glass. Its step scatters from glass to glass by 0.6 to 1.2 V, depending on the layer, so only the mean of many is a prediction. A state's shares are as the DFT code divides it among the atoms, and another division would give other shares.", "zero_of_the_shifts": "The blank only adds HfO₂ to HfO₂, which should shift nothing, yet its vacuum step lies 0.26 ± 0.05 V from that of the stack with no layer, for an unknown cause. So the zero of these shifts is unsure by about that much, and those from the blank were mostly more negative than the measured ones. This layer's mean shift is negative from the blank and positive from the stack with no layer, so the calculation doesn't show which way it moves a threshold.", "threshold_shift_of_all_cells_V": {"mean": -0.217, "standard_error": 0.07, "cells": 128, "mean_from_the_stack_with_no_layer": 0.047}, "r2SCAN": {"vacuum_step_hafnia_less_silica_eV": -2.377, "slab_gap_eV": 3.174, "highest_filled_state_shares": {"Si": 0.02, "O": 0.95, "Hf": 0.0, "Ti": 0.0, "Y": 0.02}, "lowest_empty_state_shares": {"Si": 0.01, "O": 0.22, "Hf": 0.02, "Ti": 0.75, "Y": 0.01}, "threshold_shift_V": 0.897, "largest_force_left_eV_per_angstrom": 0.111, "dopants": {"Ti": {"effective_coordination_number": 4.4, "oxygen_bond_angstrom": 1.891, "share_of_its_oxygens_on_Si": 0.44, "share_of_its_oxygens_on_Hf": 0.33}, "Y": {"effective_coordination_number": 5.59, "oxygen_bond_angstrom": 2.272, "share_of_its_oxygens_on_Si": 0.58, "share_of_its_oxygens_on_Hf": 0.48}}, "Si_O_Si_bridges": 38, "oxygens_on_one_Si": 20, "O_O_bonds": 0}, "structure_from_the_learned_potentials": {"cell_angstrom": [10.5, 10.5, 29.0], "elements": "Si O Si O O O O O O Si O O Si O O O Si O O O Si O O O Si O O O O O Si O Si Si Si Si Si Si O O O O O Si Si O O O Si O O Si O Si Si O O Si O Si O O O O Si O O O O O Si O O Hf O O O O O O O O Hf Hf O Hf O O Hf O O O O O O O O O Hf Hf Hf Hf Hf Hf Hf O Hf O O O O O Hf Hf Hf Hf O O O Hf O O O Hf O O O Hf O O O O O Hf Hf O O O O Hf O Hf O O O Ti Y O Ti Y Y O O O O O O O Y O O Y Y O O", "tags": "001010011000010001111111000001010000111000110110110101100110010001101110211221221112112121212112221212111221111211212211222211222212122112121221111111111111111111111", "positions_angstrom": [[4.132, 8.754, 5.842], [2.688, 8.373, 5.141], [1.885, 0.676, 12.257], [7.721, 10.191, 6.204], [5.572, 0.331, 13.885], [3.812, 10.216, 6.45], [1.936, 1.716, 5.961], [6.316, 2.198, 10.638], [5.236, 7.142, 14.554], [5.612, 3.394, 6.554], [0.353, 2.418, 8.051], [10.269, 0.332, 6.557], [8.254, 7.881, 8.378], [9.464, 2.83, 10.236], [8.756, 3.938, 7.813], [3.432, 5.638, 8.261], [9.342, 2.672, 8.644], [3.31, 4.58, 13.154], [6.204, 6.416, 16.74], [1.761, 3.502, 15.02], [6.543, 6.384, 15.116], [6.292, 4.865, 10.159], [8.073, 0.04, 14.793], [1.482, 6.271, 9.888], [0.407, 1.832, 6.512], [3.043, 1.366, 8.23], [9.001, 9.326, 8.361], [4.945, 4.82, 6.131], [0.233, 7.231, 5.462], [4.777, 9.545, 11.353], [9.237, 6.753, 5.901], [3.561, 7.857, 9.7], [8.638, 3.799, 6.186], [2.546, 6.866, 8.886], [3.883, 5.871, 6.706], [1.753, 7.31, 5.988], [4.303, 8.055, 11.136], [5.994, 3.515, 15.404], [6.981, 2.427, 14.711], [9.83, 2.774, 5.685], [2.514, 5.866, 5.81], [5.71, 3.415, 8.159], [1.598, 3.132, 10.183], [1.08, 2.205, 15.72], [7.04, 8.724, 5.985], [8.27, 8.748, 16.773], [3.021, 0.945, 13.364], [8.46, 1.379, 8.166], [5.703, 3.4, 9.782], [4.067, 3.11, 10.097], [4.424, 7.41, 6.731], [6.711, 0.825, 14.91], [5.634, 8.903, 5.18], [6.903, 6.244, 10.812], [0.285, 2.937, 11.167], [9.16, 6.843, 7.524], [8.917, 5.226, 5.473], [2.826, 2.147, 9.683], [7.775, 7.199, 9.762], [3.354, 1.25, 6.662], [6.888, 8.104, 7.506], [2.752, 0.932, 10.82], [7.098, 3.296, 5.889], [4.581, 2.198, 6.15], [8.854, 0.055, 7.316], [0.084, 4.954, 19.312], [6.006, 9.977, 18.943], [1.863, 7.658, 7.608], [7.895, 5.902, 12.022], [5.55, 7.034, 11.278], [3.214, 4.225, 14.683], [8.114, 7.74, 5.238], [9.232, 1.566, 23.805], [9.54, 7.204, 16.277], [8.105, 5.176, 20.227], [6.423, 1.563, 23.855], [9.232, 5.068, 23.803], [0.491, 10.163, 17.944], [1.493, 3.314, 22.044], [3.988, 8.564, 23.806], [8.269, 8.606, 19.874], [2.699, 3.283, 18.187], [1.717, 8.599, 18.564], [0.027, 10.313, 23.432], [5.964, 7.08, 19.237], [3.871, 3.361, 19.758], [3.983, 1.571, 23.801], [5.213, 4.771, 19.365], [7.86, 1.565, 22.332], [10.489, 1.301, 15.014], [4.024, 6.814, 21.846], [3.035, 10.286, 18.246], [9.238, 8.566, 23.806], [0.337, 8.552, 20.002], [3.156, 8.526, 20.147], [3.98, 5.068, 23.807], [6.422, 5.064, 23.856], [4.018, 3.321, 21.846], [6.924, 5.129, 18.36], [5.277, 6.815, 23.432], [6.707, 8.405, 17.958], [2.611, 5.066, 22.33], [9.46, 3.341, 19.769], [9.554, 10.312, 16.061], [4.096, 6.624, 19.711], [6.743, 3.315, 22.042], [0.03, 6.815, 23.428], [8.162, 3.495, 18.318], [5.909, 0.762, 16.344], [6.122, 3.646, 17.004], [8.143, 1.492, 20.218], [9.269, 3.314, 21.848], [9.582, 6.812, 19.675], [1.7, 1.468, 18.342], [7.86, 5.065, 22.332], [4.309, 0.0, 19.782], [9.272, 10.313, 21.848], [1.173, 5.065, 23.853], [0.049, 8.68, 15.366], [9.455, 10.367, 19.61], [1.172, 1.564, 23.859], [6.429, 8.566, 23.858], [6.746, 10.314, 22.04], [5.272, 3.315, 23.43], [4.958, 8.701, 16.755], [8.397, 6.555, 18.032], [6.748, 6.816, 22.045], [5.28, 10.313, 23.43], [1.496, 10.315, 22.044], [4.022, 10.312, 21.849], [0.422, 7.135, 17.86], [9.272, 6.816, 21.846], [2.282, 1.238, 16.27], [2.615, 8.566, 22.332], [2.609, 1.565, 22.333], [2.776, 1.512, 20.202], [2.829, 5.121, 20.256], [1.499, 6.817, 22.038], [3.104, 7.589, 12.276], [0.023, 3.314, 23.432], [8.656, 0.49, 17.835], [7.864, 8.565, 22.333], [1.179, 8.563, 23.855], [0.161, 1.672, 19.668], [0.71, 6.794, 13.174], [1.772, 8.212, 13.462], [6.871, 1.659, 18.189], [2.883, 8.473, 15.048], [4.054, 7.324, 15.972], [1.986, 5.52, 11.769], [1.317, 4.964, 17.28], [3.095, 7.025, 17.954], [4.432, 3.177, 15.06], [8.056, 6.846, 14.805], [0.165, 4.23, 12.117], [3.18, 5.487, 15.762], [5.183, 1.837, 19.55], [0.585, 1.63, 12.073], [4.942, 1.021, 11.9], [1.304, 9.68, 12.519], [10.27, 5.454, 15.686], [3.927, 0.052, 15.444], [9.347, 5.47, 13.456], [0.455, 2.76, 17.144], [6.516, 4.841, 14.628]]}, "structure_after_r2SCAN": {"cell_angstrom": [10.5, 10.5, 29.0], "elements": "Si O Si O O O O O O Si O O Si O O O Si O O O Si O O O Si O O O O O Si O Si Si Si Si Si Si O O O O O Si Si O O O Si O O Si O Si Si O O Si O Si O O O O Si O O O O O Si O O Hf O O O O O O O O Hf Hf O Hf O O Hf O O O O O O O O O Hf Hf Hf Hf Hf Hf Hf O Hf O O O O O Hf Hf Hf Hf O O O Hf O O O Hf O O O Hf O O O O O Hf Hf O O O O Hf O Hf O O O Ti Y O Ti Y Y O O O O O O O Y O O Y Y O O", "tags": "001010011000010001111111000001010000111000110110110101100110010001101110211221221112112121212112221212111221111211212211222211222212122112121221111111111111111111111", "positions_angstrom": [[4.132, 8.754, 5.842], [2.688, 8.373, 5.141], [2.017, 0.723, 12.184], [7.721, 10.191, 6.204], [5.917, 0.62, 13.646], [3.812, 10.216, 6.45], [1.936, 1.716, 5.961], [6.555, 2.233, 10.541], [5.639, 7.345, 14.274], [5.612, 3.394, 6.554], [0.353, 2.418, 8.051], [10.269, 0.332, 6.557], [8.254, 7.881, 8.378], [9.555, 2.861, 10.23], [8.756, 3.938, 7.813], [3.432, 5.638, 8.261], [9.342, 2.672, 8.644], [3.667, 4.761, 12.84], [6.704, 6.68, 16.465], [2.187, 3.804, 14.786], [6.976, 6.667, 14.839], [6.321, 4.888, 10.135], [8.47, 0.283, 14.497], [1.458, 6.289, 9.876], [0.407, 1.832, 6.512], [3.043, 1.366, 8.23], [9.001, 9.326, 8.361], [4.945, 4.82, 6.131], [0.233, 7.231, 5.462], [4.909, 9.557, 11.245], [9.237, 6.753, 5.901], [3.582, 7.813, 9.726], [8.638, 3.799, 6.186], [2.546, 6.866, 8.886], [3.883, 5.871, 6.706], [1.753, 7.31, 5.988], [4.376, 8.074, 11.129], [6.447, 3.773, 15.152], [7.434, 2.678, 14.473], [9.83, 2.774, 5.685], [2.514, 5.866, 5.81], [5.71, 3.415, 8.159], [1.714, 3.176, 10.111], [1.476, 2.52, 15.471], [7.04, 8.724, 5.985], [8.809, 9.023, 16.494], [3.213, 0.973, 13.241], [8.46, 1.379, 8.166], [5.81, 3.406, 9.761], [4.22, 2.962, 10.153], [4.424, 7.41, 6.731], [7.106, 1.079, 14.628], [5.634, 8.903, 5.18], [6.942, 6.252, 10.789], [0.415, 3.003, 11.105], [9.16, 6.843, 7.524], [8.917, 5.226, 5.473], [2.898, 2.145, 9.66], [7.79, 7.223, 9.763], [3.354, 1.25, 6.662], [6.888, 8.104, 7.506], [2.817, 0.895, 10.732], [7.098, 3.296, 5.889], [4.581, 2.198, 6.15], [8.854, 0.055, 7.316], [0.63, 5.253, 19.0], [6.549, 10.258, 18.628], [1.863, 7.658, 7.608], [7.982, 5.89, 11.95], [5.604, 7.033, 11.283], [3.646, 4.492, 14.386], [8.114, 7.74, 5.238], [9.809, 1.867, 23.45], [10.01, 7.43, 15.941], [8.66, 5.454, 19.879], [7.0, 1.864, 23.5], [9.81, 5.369, 23.448], [1.002, 10.442, 17.645], [2.07, 3.615, 21.688], [4.565, 8.865, 23.451], [8.837, 8.901, 19.562], [3.243, 3.552, 17.838], [2.243, 8.878, 18.207], [0.604, 10.614, 23.077], [6.509, 7.386, 18.935], [4.426, 3.654, 19.396], [4.56, 1.872, 23.446], [5.766, 5.08, 19.082], [8.437, 1.866, 21.977], [10.829, 1.676, 14.787], [4.601, 7.114, 21.491], [3.582, 10.579, 17.861], [9.816, 8.867, 23.451], [0.916, 8.807, 19.672], [3.702, 8.832, 19.791], [4.557, 5.369, 23.452], [6.999, 5.365, 23.501], [4.595, 3.622, 21.491], [7.457, 5.412, 18.05], [5.854, 7.116, 23.077], [7.186, 8.686, 17.606], [3.188, 5.367, 21.975], [10.007, 3.626, 19.4], [9.977, 10.592, 15.735], [4.646, 6.916, 19.381], [7.32, 3.616, 21.688], [0.607, 7.116, 23.072], [8.695, 3.788, 17.96], [6.348, 1.018, 16.082], [6.562, 3.916, 16.751], [8.689, 1.795, 19.862], [9.846, 3.614, 21.494], [10.131, 7.111, 19.328], [2.22, 1.754, 18.036], [8.437, 5.366, 21.977], [4.843, 0.282, 19.421], [9.849, 10.614, 21.493], [1.75, 5.366, 23.498], [0.549, 8.952, 15.037], [9.985, 10.662, 19.263], [1.75, 1.865, 23.504], [7.006, 8.867, 23.502], [7.323, 10.615, 21.685], [5.849, 3.616, 23.075], [5.462, 8.953, 16.43], [8.922, 6.845, 17.706], [7.325, 7.117, 21.69], [5.857, 10.614, 23.075], [2.073, 10.616, 21.689], [4.6, 10.612, 21.494], [0.945, 7.426, 17.492], [9.85, 7.117, 21.491], [2.664, 1.52, 15.969], [3.192, 8.867, 21.977], [3.186, 1.866, 21.978], [3.326, 1.8, 19.853], [3.378, 5.409, 19.904], [2.076, 7.118, 21.683], [3.208, 7.708, 12.304], [0.6, 3.614, 23.077], [9.18, 0.801, 17.489], [8.441, 8.866, 21.978], [1.756, 8.864, 23.5], [0.705, 1.942, 19.383], [0.802, 6.929, 13.175], [1.835, 8.38, 13.481], [7.388, 1.953, 17.856], [3.222, 8.701, 14.956], [4.457, 7.581, 15.704], [2.072, 5.705, 11.766], [1.803, 5.225, 16.985], [3.627, 7.29, 17.635], [4.89, 3.491, 14.776], [8.475, 7.172, 14.527], [0.325, 4.297, 12.064], [3.61, 5.762, 15.445], [5.721, 2.118, 19.219], [0.742, 1.715, 12.029], [5.102, 1.056, 11.664], [1.376, 9.751, 12.42], [10.578, 5.587, 15.54], [4.313, 0.268, 15.231], [9.434, 5.434, 13.348], [0.922, 3.064, 16.931], [7.079, 5.091, 14.43]]}, "run_times": ["melt and quench of 2 cells with the learned potential PET-MAD, 64 runs (165 atoms): 2,120 to 9,281 s each on 4 vCPUs (AMD EPYC, Intel Xeon).", "r²SCAN relaxation, 128 runs (165 atoms): 113 to 1,138 s each on 16 vCPUs (AMD EPYC, Intel Xeon).", "HSE06 single point, 4 runs (165 atoms): 720 to 931 s each on 16 vCPUs (Intel Xeon)."]}